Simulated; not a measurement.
{"formula": "ScInCl6", "space_group": "C2", "property": "effective masses", "method": {"name": "r²SCAN+rVV10 without spin–orbit coupling or phonons, as the bare bands' conductivity masses, averaged over each edge's carriers at 300 K", "program": "The DFT code and BoltzTraP2 26.3.1", "known_error": "In our tests against HSE06 with spin–orbit coupling, r²SCAN's mean masses were 8% off for the electrons of 12 semiconductors and 13% off for the holes of nine, which were mostly too light."}, "notes": ["The layers lie in the ab plane.", "A carrier's mass is the harmonic mean over directions.", "The distance to the next band is the least at one k-point, among the states within 0.1 eV of the edge.", "Coordinates of k are in the reciprocal axes of the conventional cell.", "The remaining notes are on the crystal's structure and ground state.", "The gap of a halide in r²SCAN+rVV10 is typically 25 to 35% too narrow, by our tests."], "values": {"electron_mass_mₑ": 3.0, "electron_masses_by_direction_mₑ": {"along b": 2.1, "at 3° from a": 2.1, "at 3° from the normal to the ab plane": 18}, "electron_mass_within_layers_mₑ": 2.1, "electron_density_of_states_mass_mₑ": 4.6, "effective_density_of_conduction_states_at_300_K_per_cm3": 2.5e+20, "conduction_bottom_at": "Γ", "distance_to_the_next_conduction_band_eV": 0.48, "hole_mass_mₑ": 2.9, "hole_masses_by_direction_mₑ": {"at 13° from [101]": 1.3, "at 12° from [10−1]": 5.3, "along b": 11}, "hole_mass_within_layers_mₑ": 5.4, "hole_density_of_states_mass_mₑ": 4.3, "effective_density_of_valence_states_at_300_K_per_cm3": 2.3e+20, "valence_top_at": "zone-boundary point k = (0, 1, 0)", "distance_to_the_next_valence_band_eV": 0.06}, "structure": {"cell": {"a": 6.39, "b": 11.047, "c": 6.274, "beta": 109.55}, "sites": [["Sc", "2a", 0, 0, 0], ["In", "2a", 0, 0.3327, 0], ["Cl", "4c", 0.2237, 0.1645, 0.2446], ["Cl", "4c", 0.2419, 0.9911, 0.76], ["Cl", "4c", 0.2475, 0.344, 0.7594]], "relaxed_in": "r²SCAN+rVV10", "starting_structure": "a calculated one from the Open Quantum Materials Database"}, "ground_state": {"method": "r²SCAN+rVV10", "program": "dft", "energy_above_hull_meV_per_atom": 12, "magnetic_order": "none"}, "run_times": {"this_property": ["r²SCAN+rVV10 single point with band energies, 5 runs (8 atoms, 40 k-points): from 8 s (bands at 88 k-points) to 30 s (bands at 320 k-points) on 16 vCPUs (Intel Xeon), summing to 1.7 min.", "BoltzTraP2, band interpolation and Boltzmann transport (8 atoms, 6 bands, 599 irreducible k-points): 7 s on 4 vCPUs (AMD EPYC).", "Together these used 27 vCPU-minutes."]}}